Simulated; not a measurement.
{"formula": "VI2Br", "space_group": "Amm2", "property": "magnetocrystalline anisotropy and orbital moments", "method": {"name": "r²SCAN with spin–orbit coupling, in the projected form, by second variation, without the spins' canting", "program": "dft", "known_error": "Our tests hardly cover such a crystal, and so don't give its error. r²SCAN has no unique form for spins that can tilt. On 60 random magnets with small cells, in the DFT code but with older PAW data and coarser k-meshes, the spin–orbit part in its multicollinear form, which we trust less, differed from the projected form's by a median of 21%, and had the other sign for 6."}, "notes": ["Spin–orbit coupling is added to the collinear state by second variation. In r²SCAN the spin moments within atomic spheres are V ±1.80 μB. This calculation leaves out the U, so its moments and gap differ from the ground state's. Without spin–orbit coupling, and on a rough k-mesh, the gap is about 0.7 eV.", "None of the insulators with first-row d³ or high-spin d⁵ ions that we set against measurement had a measured anisotropy over 0.3 meV per magnetic atom. Where the calculated one was larger, PBE and r²SCAN have differed by as much as a factor of two or three.", "The anisotropy is for 0 K, and includes the dipolar energy. We haven't tested the orbital moments against measurements.", "The remaining notes are on the crystal's structure and ground state.", "In our tests on five chlorides and bromides, the gap in r²SCAN with a U was up to 1.5 eV too narrow.", "With spin–orbit coupling a gap in r²SCAN+U+rVV10 is usually too narrow, so it needn't be nearer the real one than the gap without.", "r²SCAN+U+rVV10 can choose the wrong magnetic order, or give one to a crystal that really has none."], "caution": "Some of these results are doubtful; see the notes after them.", "values": {"anisotropy_constant_MJ_per_m3": 0.72, "anisotropy_energy_meV_per_magnetic_atom": 0.61, "easy_axis": "[0.02 1 −0.01]", "hard_axis": "c", "direction_is_clear_of_the_known_error": null, "orbital_moments_μB": {"spins along [0.02 1 −0.01]": {"V": -0.012}, "spins along [1 −0.01 0]": {"V": -0.01}}}, "structure": {"cell": {"a": 6.48, "b": 11.967, "c": 6.991}, "sites": [["V", "4c", 0.2558, 0, 0], ["I", "2a", 0, 0, 0.32], ["I", "2b", 0.5, 0, 0.6737], ["I", "4d", 0, 0.1615, 0.8523], ["Br", "4e", 0.5, 0.1462, 0.139]], "relaxed_in": "r²SCAN+U+rVV10 (U = 1 eV on V)", "starting_structure": "a calculated one from the Open Quantum Materials Database"}, "ground_state": {"method": "r²SCAN+U+rVV10", "program": "dft", "energy_above_hull_meV_per_atom": 46, "magnetic_order": "antiferromagnetic"}, "notes_on_the_results": {"notes": ["In the calculated order, spins are opposed in all of the V–V pairs at 3.17 Å and in all at 3.31 Å. The real crystal's pattern can be another.", "These values may be far off, even in sign, since it is an insulator whose V has 2 of one spin's d orbitals, and none of the other's, over 80% full.", "The easiest direction comes out as [0.02 1 −0.01]. Spins along [1 −0.01 0] cost 0.61 meV per magnetic atom more, and along c, the hardest, 0.96. The barrier between the first two is K = 0.72 MJ/m³. The order has less symmetry than the crystal, and this is for the domain whose spins are reversed by the shortest step along [0 1 −1] and kept by that along [011].", "In meV per magnetic atom, the energy along [1 −0.01 0] less that along [0.02 1 −0.01] is made of +0.59 from spin–orbit coupling in second variation and +0.02 from the dipolar fields between the atoms (without a sample's shape). Half the change in each element's spin–orbit energy is V +0.08, I +0.29, Br +0.16. That splits what two elements cause together equally between them, and would add up to the first part if second order were exact.", "Orbital moments are means over a site's atoms, projected on orthogonalised (Löwdin) atomic orbitals, in second variation, and positive where parallel to the atom's spin.", "The dipolar part is summed over the spin density of the run without spin–orbit coupling. It leaves out each atom's field on itself, taking an atom to be all the points that lie nearest to it.", "In its projected form, r²SCAN sees the spin density only along the direction that is being tested, so a tilt of the spins away from that direction has no exchange field. Symmetry lets the spins cant when they lie along some of these directions. The projected form leaves out the energy of that canting, which can exceed the whole anisotropy, and reverse its sign. Second variation in the multicollinear form, which includes canting but can also give an ion a false anisotropy, above all one of spin ½, would make the whole energy along [1 −0.01 0] less that along [0.02 1 −0.01] +0.51 meV per magnetic atom, in place of +0.61.", "The finest k-mesh has 256 points, with a smearing of 0.05 eV. The directions are compared by their free energies at that smearing. The PAW data and the cutoff, of 429 eV, are the defaults of the DFT code."]}, "run_times": {"this_property": ["r²SCAN single point (16 atoms, 32 k-points, spin-polarised): 41 s on 8 vCPUs (Intel Xeon).", "NumPy and SciPy, dipolar sum over the spin density: 5 s on 8 vCPUs (Intel Xeon).", "r²SCAN single point with force-theorem magnetic anisotropy, continued from the converged state, 3 runs (16 atoms, 32 k-points, spin-polarised): from 72 s to 5.9 min (256-point k-mesh for the non-self-consistent bands) on 8 vCPUs (Intel Xeon), summing to 13 min.", "Together these used 1.8 vCPU-hours."]}}